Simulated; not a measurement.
{"formula": "PaSnCl6", "space_group": "R-3", "property": "relaxed structure and formation energy", "method": {"name": "r²SCAN+rVV10", "program": "dft", "known_error": "On compounds of Pa to Cm in our tests, with or without rVV10, it missed over 50 measured formation enthalpies by 0.07 to 0.08 eV per atom and 147 volumes by 2.2% on average. Its competing phases and elements may have used any of our builds. Put on one zero, their energies agreed within 0.13 meV per atom in nine of ten, but about one magnetic run in fifty ended in another state."}, "notes": ["A learned potential took the relaxation's first steps, and DFT finished it. No distortion of lower symmetry was looked for, except any that an order of spins or orbitals brings, so the crystal may be unstable against one.", "The values with spin–orbit coupling rest on a further run, with no atom moved and the spins started along c. All the others leave it out. With Pa to Cm we haven't tested the coupling's effect on the formation energy against measurement, and it can differ much between functionals and between programs.", "The hull is built from a list of measured and predicted phases of these elements, in the same method. Most of those were relaxed by a learned potential and then loosely by DFT, which in a few left the potential's cell as it was.", "In our tests the cohesive energies of Th to Cm missed by up to 1 eV per atom.", "Our list of phases has no other structure of this formula, so none was compared.", "Few compounds of Pa have been made, so a missing competing phase is likelier than usual.", "A partly filled 5f shell has several states in r²SCAN, and a calculation can end in one that is up to 0.1 eV per atom above the lowest, with another gap and another ranking of the magnetic orders.", "The moments on protactinium are the spins alone, without the orbital moment, which opposes the spin and is usually as large or larger. The real moments on protactinium, and their order, may be quite different, or they may vanish.", "Protactinium has no stable isotope, so this crystal is radioactive.", "With spin–orbit coupling a gap in r²SCAN+rVV10 is usually too narrow, so it needn't be nearer the real one than the gap without.", "r²SCAN+rVV10 can choose the wrong magnetic order, or give one to a crystal that really has none."], "caution": "Some of these results are doubtful; see the notes after them.", "values": {"formation_energy_eV_per_atom": -1.852, "energy_above_hull_meV_per_atom": 40, "cohesive_energy_eV_per_atom": 4.13, "band_gap_eV": 1.11, "gap_is_direct": false, "least_direct_gap_eV": 1.12, "density_g_per_cm3": 3.94, "volume_Å3_per_atom": 29.61, "magnetic_order": "ferromagnetic", "kind_of_order_is_decided_in_this_method": false, "net_moment_μB_per_formula_unit": 1.0, "formation_energy_with_spin_orbit_eV_per_atom": -1.845, "band_gap_with_spin_orbit_eV": 0.89, "dimensions_of_bonding": 3, "is_polar": false, "nearest_neighbours_Å": {"Pa–Cl": 2.65, "Sn–Cl": 2.82}, "neighbours": {"Pa": "6 Cl at 2.65 Å [PaCl₆ octahedron]", "Sn": "6 Cl at 2.82 Å [SnCl₆ octahedron]", "Cl": "1 Pa at 2.65 Å and 1 Sn at 2.82 Å"}, "lowest_mixture_of_other_formulas": [{"formula": "PaCl4", "space_group": "I4_1/a", "share_of_atoms": 0.625, "formation_energy_eV_per_atom": -2.297, "structure_is_by_analogy": true}, {"formula": "SnCl2", "space_group": "Pnma", "share_of_atoms": 0.375, "formation_energy_eV_per_atom": -1.218, "structure_is_from": "the Materials Project"}], "energy_above_that_mixture_meV_per_atom": 40}, "structure": {"cell": {"a": 6.614, "c": 18.759}, "sites": [["Pa", "3a", 0, 0, 0], ["Sn", "3b", 0, 0, 0.5], ["Cl", "18f", -0.0212, 0.3171, 0.0814]], "relaxed_in": "r²SCAN+rVV10", "before_relaxation": {"source": "a calculated one from the Alexandria database", "space_group": "R-3", "cell": {"a": 6.929, "c": 19.034}, "sites": [["Pa", "3a", 0, 0, 0], ["Sn", "3b", 0, 0, 0.5], ["Cl", "18f", 0.0053, 0.3166, 0.0806]]}}, "notes_on_the_results": {"notes": ["Another state ties with parallel spins, which are shown by convention.", "The lowest orders that were compared lie within 1 meV per magnetic atom of each other, so in this method the crystal would order only below about 10 K, if at all, unless other pairs of spins couple more strongly.", "Through its 6 Cl, Pa shares corners with 6 Sn. Through its 6 Cl, Sn shares corners with 6 Pa.", "The formation energy is relative to tetragonal Pa, grey Sn and Cl₂ molecules.", "The PaCl₄ in the mixture lies 2 meV per atom below a measured form, which is in space group I4_1/amd (COD 4031206).", "The magnetic order is undecided, since the lowest states are too close to rank with confidence.", "The gap depends on the order: in r²SCAN+rVV10 and on the same k-points, another state, with opposed spins and no net moment, has a gap that is 0.10 eV wider.", "The band gap is indirect, from the zone-boundary point k = (0, 0, 1.5) to the zone-boundary point k = (0, 0.5, 1). Both edges of the gap belong to the majority spin. The least direct gap within one spin lies at the zone-boundary point k = (0, 0.5, 1). r²SCAN puts the filled 5f levels of protactinium too high and the empty ones too low, so the real gap may be much wider than r²SCAN's, as it was by 1.5 to 2 eV in our tests of three dioxides. Here k is in the reciprocal axes of the conventional cell."]}, "run_times": {"relaxation_and_ground_state": ["The learned potential PET-MAD, first guess at the structure, which DFT may not use (8 atoms): 19 s on 4 vCPUs (AMD EPYC).", "r²SCAN+rVV10 single point, 5 runs: from 4 s (8 atoms, 50 k-points, light settings) to 9 s (8 atoms, 50 k-points, spin-polarised) on 4 vCPUs (AMD EPYC), summing to 31 s.", "r²SCAN+rVV10 single point, 4 runs (spin-polarised): from 9 s (16 atoms, 98 k-points) to 15 s (16 atoms, 32 k-points, light settings) on 16 vCPUs (Intel Xeon), summing to 45 s.", "r²SCAN+rVV10 relaxation (8 atoms, 50 k-points, spin-polarised, 6 steps): 9 s on 16 vCPUs (Intel Xeon).", "r²SCAN+rVV10 single point with band energies, 2 runs (8 atoms, 196 k-points, spin-polarised): 13 s (bands at 65 k-points) and 16 s (bands at 33 k-points) on 16 vCPUs (Intel Xeon).", "r²SCAN+rVV10 single point with band energies (8 atoms, 3×3×3 k-mesh, bands at 13 k-points, spin-polarised): 6 s on 4 vCPUs (AMD EPYC).", "r²SCAN+rVV10+SOC single point with band energies, 2 runs (8 atoms, 3×3×3 k-mesh): 6 s (bands at 13 k-points) and 6 s (with a search for the band edges over many further k-points) on 16 vCPUs.", "Together these used 29 vCPU-minutes."]}}